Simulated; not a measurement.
{"formula": "RbAg5Cl8", "space_group": "P-1", "property": "magnetic ground state among collinear orders", "method": {"name": "r²SCAN+rVV10", "program": "dft", "known_error": "On insulators without a U in our tests, it told rightly whether a magnet has a net moment or is an antiferromagnet in 124 of 135, missed measured ordered moments by 0.4 μB on average, and gave an order to 9 of 22 that really have none. Its competing phases and elements may have used any of our builds. Put on one zero, their energies agreed within 0.13 meV per atom in nine of ten, but about one magnetic run in fifty ended in another state."}, "notes": ["The moments are spins alone, and a site's is that within a sphere whose radius is about 0.4 of its atom's shortest bond.", "A label such as Ag3 counts that element's sites, in the structure's order."], "caution": "Some of these results are doubtful; see the notes after them.", "values": {"magnetic_order": "antiferromagnetic", "kind_of_order_is_decided_in_this_method": true, "net_moment_μB_per_formula_unit": 0.0, "site_moments_μB": {"Ag3": [0.17, -0.17], "Cl1": [0.06, -0.06], "Cl3": [0.05, -0.05]}, "list_of_orders": [{"order": "spins opposed in all of the Ag1–Ag1 pairs at 4.04 Å (0.2 μB on only 1/3 of the Ag)", "energy_meV_per_magnetic_atom": -6.1}, {"order": "parallel spins on Ag3 with Ag1 and the smaller Ag3 opposed (0.2 μB on only 1/3 of the Ag)", "energy_meV_per_magnetic_atom": -2.8}, {"order": "parallel spins on Ag1 (0.2 μB on only 1/3 of the Ag)", "energy_meV_per_magnetic_atom": -0.9}, {"order": "parallel spins", "energy_meV_per_magnetic_atom": 0}]}, "structure": {"cell": {"a": 4.042, "b": 8.962, "c": 9.667, "alpha": 75.17, "beta": 78.6, "gamma": 86.34}, "sites": [["Rb", "1a", 0, 0, 0], ["Ag", "1e", 0.5, 0.5, 0], ["Ag", "2i", 0.0915, 0.4614, 0.6862], ["Ag", "2i", 0.21, 0.8382, 0.5889], ["Cl", "2i", 0.1298, 0.6736, 0.8457], ["Cl", "2i", 0.2849, -0.0047, 0.3253], ["Cl", "2i", 0.2956, 0.3398, 0.4715], ["Cl", "2i", 0.4638, 0.6948, 0.1508]], "relaxed_in": "r²SCAN+rVV10", "starting_structure": "a calculated one from the Alexandria database"}, "ground_state": {"method": "r²SCAN+rVV10", "program": "dft", "energy_above_hull_meV_per_atom": 40}, "notes_on_the_results": {"notes": ["By their coarse meshes of k-points, the list's energies can be several meV off.", "Spins are opposed in all of the Ag3–Ag3 pairs at 3.50 Å and in all at 3.69 Å. The spins form alternating (0 1 −1) layers, 2.8 Å apart.", "No state is clearly lower than this one, of those found from nine collinear starts. The list's distances and energies, per magnetic atom, are from rougher runs with fewer k-points, on the structure relaxed from parallel spins. The order that ends lowest has all of Ag3–Ag3 at 3.47 Å opposed. With the two compared states relaxed and with the full k-points, this state lies 9.3 meV per magnetic atom below the state that is the list's zero. The list leaves out further states, from −1.1 up. The atoms that count as magnetic here are 2/5 of the Ag.", "In r²SCAN+rVV10, a gap as narrow as this crystal's is often half the real one, or less."]}}